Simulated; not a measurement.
{"formula": "Ca2Cu5Zn5", "space_group": "Pmmm", "property": "optical response and colour of a metal", "method": {"name": "r²SCAN", "program": "dft", "known_error": "In our tests on 21 metals, its reflectance near 633 nm missed the measured one by 4 percentage points in the median, but by 19 to 28 in copper, TiN and AuAl₂, and in an earlier test by 38 in VN."}, "notes": ["The spectrum is that of independent particles, without local fields or spin–orbit coupling. The free electrons' damping isn't calculated, but taken as 0.1 eV. The transitions between bands are smeared by 0.1 eV, and their lifetimes, which would smooth peaks and dips, are left out.", "A reflectance is a flat surface's at normal incidence, and the colour is that of its mirror reflection in daylight. They and ε are means over polarisations. The film is free-standing and has that mean ε, and the sunlight is AM1.5G. The sphere is far smaller than the wavelength, and a value for a range is a mean over photon energy. The dip is the lowest clear local minimum from 390 to 750 nm, and its place is only rough.", "r²SCAN puts the filled d bands of Cu too high, so any transitions from them begin too low, in a true metal by some tenths of an eV.", "The lowest plasmon is taken as the first energy at which ε₁ rises through zero with an ε₂ under 2, or under 5 if that zero is sharp. The strongest peak of energy loss can lie far higher. Over 8 eV ε₁ often grazes zero, so the plasmon can be many eV wide, and another zero could have counted. Its energy hasn't been tested against measurement."], "structure": {"cell": {"a": 4.059, "b": 5.174, "c": 9.059}, "sites": [["Ca", "1a", 0, 0, 0], ["Ca", "1g", 0, 0.5, 0.5], ["Cu", "1d", 0.5, 0, 0.5], ["Cu", "4v", 0.5, 0.2479, 0.2511], ["Zn", "1f", 0.5, 0.5, 0], ["Zn", "2q", 0, 0, 0.3333], ["Zn", "2r", 0, 0.5, 0.1737]], "relaxed_in": "r²SCAN", "starting_structure": "a calculated one from the Alexandria database"}, "values": {"unscreened_plasma_energy_of_free_electrons_eV": 6.64, "least_unscreened_plasma_energy_over_polarisations_eV": 5.63, "polarisation_of_plasmon_and_onset": "along a", "lowest_plasmon_eV": 11.57, "interband_onset_eV": null, "reflectance_percent": {"450 nm": 56, "550 nm": 75, "633 nm": 82, "650 nm": 82}, "permittivity_at_633_nm": {"ε1": -16, "ε2": 7.1}, "dip_in_reflectance": {"wavelength_nm": 390, "reflectance_percent": 42}, "interband_ε2": {"0.5 eV": 47, "0.75 eV": 58, "1 eV": 37, "1.25 eV": 19, "1.5 eV": 11, "2 eV": 6.0, "3 eV": 5.4, "5 eV": 4.7}, "plasmonic_quality_−ε1/ε2_at_633_nm": 2.3, "colour_CIELAB": {"L*": 89, "a*": 0, "b*": 16, "C*": 16}, "sunlight_absorbed_by_an_opaque_piece_percent": 22, "daylight_through_a_10_nm_film_percent": 47, "width_of_hyperbolic_range_eV": 0.0, "absorption_of_a_small_sphere_in_water_um2_per_um3": {"400 to 700 nm": 30, "700 to 1350 nm": 2.3}, "mean_interband_ε2_from_800_to_2500_nm": 35}, "ground_state": {"method": "r²SCAN", "program": "dft", "energy_above_hull_meV_per_atom": 4, "magnetic_order": "none"}, "notes_on_the_results": {"notes": ["The free electrons' plasma energy is 6.64 eV (8.2 along a, 5.6 along b and 5.7 along c). The plasmon is given for light polarised along a, where the crystal conducts best. With the transitions between bands, the lowest plasmon lies at 11.57 eV, where that polarisation's ε₁ rises through zero and ε₂, with the free electrons' part, is 0.94.", "Up to 8 eV, the mean ε₂ of the transitions between bands has a local peak of 8.0 at 3.4 eV. For light polarised along a, the ε₂ of the transitions between bands is already over 1 at 0.3 eV, the lowest energy that is looked at, so no onset is given. A clear window, in which it stays under 1 just above the plasmon, is looked for only where the plasmon lies under 5 eV.", "At 633 nm, depending on the polarisation, it reflects 88% along a, 79% along b and 80% along c, a contrast of 10 points by the unrounded values.", "Between 0.5 and 5 eV, a small sphere of it in water absorbs with its most prominent peak at 3.00 eV, where its cross-section for each volume is 55 μm² per μm³ and ε is −4.6 + 3.6i for the polarisation that absorbs most. By 5 eV that cross-section has risen further, to 102. The sphere's plasmon needs ε₁ near −3.5 and a small ε₂.", "From 3.01 eV to 3.28 eV, ε₁ is negative for one polarisation and positive for another. But to count as hyperbolic it has to be larger in size than ε₂ in both, and no such range is 0.05 eV wide. Within that stretch it comes nearest at 3.16 eV, where ε is −3.3 + 4.4i along a, −0.12 + 7.5i along b and 1.4 + 8.5i along c."]}, "run_times": {"this_property": ["r²SCAN single point with independent-particle optics (12 atoms, 336 k-points, 168-point k-mesh for the optics, 158 bands, k·p interpolation between the k-points): 3.5 min on 4 vCPUs (Intel Xeon)."]}}